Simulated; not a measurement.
{"formula": "Zn2Ga9Al", "space_group": "P4/mmm", "property": "Bader charges", "method": {"name": "r²SCAN, with Bader's analysis of the density", "program": "our DFT code", "known_error": "In our tests on over 100 crystals, our DFT code's and VASP's mean charges of an element differed by 0.01 e in the median, and by about 0.3 e at most, in perchlorates, where our DFT code's match a calculation with all the electrons."}, "notes": ["Sites are numbered by element in the order of the structure's list, and are given only where an element's atoms differ by 0.05 e or more.", "A Bader charge is not an oxidation state: in a salt it's usually smaller, and in an alloy it also counts how the atoms share the space.", "Our own script averages the atoms' charges, and gives any maximum of the density on a bond between two like atoms of a non-metal or metalloid to those atoms.", "Electrons between the atoms, as in an electride, count as an atom's unless the density has a maximum there."], "caution": "The crystal's structure or ground state is in some doubt; see the notes after the results.", "values": {"mean_charges_e": {"Zn": -0.01, "Ga": -0.07, "Al": 0.66}, "charges_of_unlike_sites_e": {"Ga1": 0.0, "Ga2": -0.03, "Ga3": 0.0, "Ga4": -0.14}, "mean_basin_volumes_Å3": {"Zn": 16.4, "Ga": 18.0, "Al": 14.8}}, "structure": {"cell": {"a": 5.105, "c": 8.042}, "sites": [["Zn", "2g", 0, 0, 0.3373], ["Ga", "1c", 0.5, 0.5, 0], ["Ga", "2e", 0, 0.5, 0.5], ["Ga", "2h", 0.5, 0.5, 0.3336], ["Ga", "4i", 0, 0.5, 0.168], ["Al", "1a", 0, 0, 0]], "relaxed_in": "r²SCAN", "starting_structure": "a calculated one from the Alexandria database"}, "ground_state": {"method": "r²SCAN", "program": "our DFT code", "energy_above_hull_meV_per_atom": 151, "magnetic_order": "none"}, "notes_on_the_results": {"notes": ["The remaining notes are on the crystal's structure and ground state.", "The crystal's relaxation moved far from the starting structure."]}, "run_times": {"this_property": ["Our DFT code, r²SCAN single point with Bader charges (12 atoms, 392 k-points): 34 s on 4 vCPUs (Intel Xeon)."]}}